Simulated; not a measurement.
{"fragment": "H", "formula": "H", "covered_by": "H*, 24 in the cell, or 15.7 a nm²", "face": "TaSi₂(10-12)", "about": "Part of a network of reactions for the thermal atomic layer deposition of TaSi2 on itself. The slab was cut from the crystal at rev-vdW-DF2's lattice (a = 4.800, c = 6.586 Å), and is 7.6 Å thick, with its lowest 52% of atoms held and Si outermost. In rev-vdW-DF2 it had the lowest surface energy of 24 endings of 6 low-index faces that aren't polar, each in its smallest cell, at chemical potentials midway between those of the film's equilibria with its two neighbouring solids. In rev-vdW-DF2's tests of this slab with Cl, CO and an adatom, a finer k-mesh than the energies' moved an energy of adsorption by up to 0.009 eV (0.6%), a wider cell (where the site was the same) by 0.01 eV (0.7%), and more held layers by 0.06 eV (3.8%), where the percentages are of those energies' mean size.", "method": "Plane-wave PAW DFT in our DFT code. rev-vdW-DF2 made the structures and vibrations, from starts that learned potentials proposed, and r²SCAN+rVV10, optB88-vdW and RPBE are single points on those structures. optB88-vdW is close kin to rev-vdW-DF2, so their agreement shows little. RPBE has no dispersion, so it binds large fragments too weakly, to the slab and to each other. A star marks what is adsorbed. Energies are electronic, with no zero-point energy unless they say so. PET-MAD ran with D3 dispersion. The slab is Ta27Si60, with its lowest 45 atoms held, in a cell of 1.53 nm² by 22.5 Å, with a dipole correction. Its k-mesh is 2×2 shifted for structures and 3×3 shifted for energies, which are extrapolated from a Gaussian smearing of 0.2 eV. Each energy had a search for lower electronic states. rev-vdW-DF2's also tested for a magnet, and the other methods have spin only where it found one. In a bond or a structure the slab's atoms are marked (s) and the layer's (l), and z is from the slab's highest atom under the layer alone. Atoms count as bonded within 1.22 times the sum of their covalent radii plus 0.1 Å, and hollows of different stacking aren't told apart. Wavenumbers are with the slab held still, so by the reduced mass the stretch of a bond to one of its atoms is too low, by up to about half where that atom is much the lighter. The layer is held still too, so the stretch of a heavy atom's bond to one of its light atoms can be several times too low. The layer's copies are spectators, and whatever the equation names is added to them. Every structure has that same count, which stay whole on the slab but are arranged anew, and its energy is taken against the layer alone, as its own search arranged it, which needn't be the lowest way. What is added can squeeze the spectators into the rest of a small cell, which can cost more than on a wide face at this coverage. Only a metal atom that is added, bare or in a complex, may bond to spectators, and not if one of its ligands is their like. Any other bond to one counts as another species, and so as another step. Whether such a layer would form, or last at a process's temperature, isn't tested here.", "the_layer_alone_in_rev-vdW-DF2": {"copies_by_their_bonds": {"H to 1 Si and 1 Ta": 15, "H to 1 Si": 8, "H to 2 Ta": 1}, "it_rebuilds_the_face": "It moves atoms of the slab by up to about 1.0 Å."}, "known_errors": ["Against 9 binding energies of H, O and small molecules on Ru, Rh and Ir, derived from measurements, the mean absolute error was 0.33 eV (29% of the mean size) in rev-vdW-DF2, 0.49 (43%) in r²SCAN+rVV10, 0.33 (29%) in optB88-vdW and 0.29 (25%) in RPBE. In rev-vdW-DF2, all of them were too strong. RPBE's error is mostly that of NH₃ and two alkanes, which it binds too weakly or not at all. In rev-vdW-DF2, 7 differences between them of over 0.2 eV (0.61 on average) were 25% off, and 100% had the right sign. So rev-vdW-DF2 missed our pass mark (0.2 eV and 25%, with differences under 50% off and 85% right in sign). Trends between faces are barely tested. No measured case had a halogen, a precursor or a large ligand, or was on Mo or a compound.", "That check is of clean faces. Among spectators only two values were checked, water's binding among O on Ru and CO's barrier to burning among O on Rh (with 0.44 of a layer, against the measured 0.5), and the mean absolute error was 0.18 eV (20% of the mean size) in rev-vdW-DF2, 0.33 (37%) in r²SCAN+rVV10, 0.18 (21%) in optB88-vdW and 0.27 (30%) in RPBE. These are too few for a pass.", "A lower arrangement may exist. A fragment that is no step's reactant has seldom had such a start.", "Of 161 random states and tops on covered faces, a search twice as long from another seed found one lower by over 0.1 eV for 29 (18%), by 1.12 eV at most, and only a higher one for 25. It found one for 1 of the 2 that had none.", "In 14 random cases with no spin in the narrower cells, VASP's r²SCAN+rVV10 gave the saddles' heights over their two ends within 0.008 eV of this program's on average (1.0% of their mean size), and 0.04 eV at worst."], "search": "The learned potential PET-MAD relaxed 118 starts, and then 64 changes to the lowest. Some were set aside, as a spectator rose out of contact with the slab (2 starts). Another learned potential relaxed the lowest again. DFT relaxed 5 of the proposed structures.", "reaction": "0.5 H2(g) → H*", "its_energy_eV": {"covered": {"rev-vdW-DF2": -0.06, "r²SCAN+rVV10": -0.15, "optB88-vdW": -0.06, "RPBE": 0.08, "range": "0.23 eV, of values near zero (0.09 eV without RPBE)", "signs": "differ, but only by RPBE's"}, "clean": {"rev-vdW-DF2": -0.36, "r²SCAN+rVV10": -0.46, "optB88-vdW": -0.33, "RPBE": -0.22}}, "rise_from_the_clean_face_eV": {"rev-vdW-DF2": 0.3, "r²SCAN+rVV10": 0.31, "optB88-vdW": 0.27, "RPBE": 0.3, "range": "0.04 eV, 14% of their mean size (0.04 eV without RPBE)", "signs": "agree"}, "in_rev-vdW-DF2": {"bonded": "H to 1 Si and 1 Ta", "bonded_on_the_clean_face": "H to 1 Si and 1 Ta", "bonds_to_the_slab_Å": {"H1–Si(s)": [1.64], "H1–Ta(s)": [1.88]}, "bader_charge_e": -0.6, "work_function_eV": {"the_layer_alone": 4.63, "with_it": 4.54}, "wavenumbers_cm-1": "471 1204 1627", "to_the_nearest_spectators_Å": ["H1–H(l) 2.02", "H1–H(l) 2.14", "H1–H(l) 2.18"], "structure_Å": "H1 0.00 0.00 0.25; Ta(s) -0.75 1.07 -1.09; Si(s) 1.53 -0.45 -0.13; H(l) -1.93 0.59 0.32; H(l) -0.19 2.12 0.46; H(l) 1.78 -0.66 1.34"}, "notes_on_the_results": {"doubts": ["H*, with the layer, moves an atom of the slab by about 1.01 Å, so it doesn't simply lie on the face as that was cut."]}, "run_times": ["a search for a fragment's layers with the learned potential PET-MAD (123 atoms): 3,215 s on 16 vCPUs (AMD EPYC).", "anneals by molecular dynamics, and relaxations with a learned potential, and not DFT (111 atoms): 116 s on one shared H100.", "relaxations with a learned potential, and not DFT, 2 runs (111 to 112 atoms): 1 to 3 s each on one shared H100.", "rev-vdW-DF2 relaxation of a slab in our DFT code, 10 runs (111 to 112 atoms): 69 to 306 s each on 16 vCPUs (AMD EPYC, Intel Xeon).", "rev-vdW-DF2 single point on a slab in our DFT code, with a search for lower electronic states, 4 runs (111 to 112 atoms): 72 to 865 s each on 16 vCPUs (AMD EPYC, Intel Xeon).", "a search for a fragment's poses with the learned potential PET-MAD (88 atoms): 62 s on 16 vCPUs (AMD EPYC).", "a search for a fragment's poses among spectators with the learned potential PET-MAD (112 atoms): 500 s on 16 vCPUs (AMD EPYC).", "r²SCAN+rVV10 single point on a slab in our DFT code, with a search for lower electronic states, 2 runs (111 to 112 atoms): 144 to 209 s each on 16 vCPUs (AMD EPYC, Intel Xeon).", "optB88-vdW single point on a slab in our DFT code, with a search for lower electronic states, 2 runs (111 to 112 atoms): 55 to 103 s each on 16 vCPUs (AMD EPYC, Intel Xeon).", "RPBE single point on a slab in our DFT code, with a search for lower electronic states, 2 runs (111 to 112 atoms): 48 to 63 s each on 16 vCPUs (AMD EPYC, Intel Xeon).", "rev-vdW-DF2 force constants of an adsorbate by finite differences in our DFT code (112 atoms): 160 s on 16 vCPUs (Intel Xeon)."]}